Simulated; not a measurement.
{"step": "the O vacancy + H₂ → 2 H on its cations", "site": "a vacancy of O", "place": "4.5 Å into the amorphous HfO₂ from interface 2, the first interface of SiO₂ with HfO₂", "stack": "HfO₂/SiO₂ on Si(001)", "series": ["the reactions of one O vacancy (at O270, a vacancy of O) in a stack of HfO₂/SiO₂ on Si(001), by the reagent", "the step the O vacancy + H₂ → 2 H on its cations, at the O vacancy of amorphous HfO₂ in a stack of HfO₂/SiO₂ on Si(001), by its depth at interface 2, the first interface of SiO₂ with HfO₂"], "model": "The clean cell has 289 atoms and is 10.9 × 10.9 Å in the plane. It repeats 16 Å of Si, 6 Å of amorphous SiO₂, 10 Å of amorphous HfO₂ and 6 Å of amorphous SiO₂, with no vacuum. The cell is a periodic stack of 16 Å of Si(001), at its own r²SCAN lattice in the plane, and 10 Å of amorphous HfO₂, of about 9.5 g/cm³, with 6 Å of amorphous SiO₂ between them on each side. The channel's two faces have 24 Si–O and 4 Si–H bonds, and 2 Si–Si between their own atoms. The film has just enough oxygen to close every shell. The learned potentials NEP89 and PET-MAD melted the film and cooled it over about 160 ps, with restraints that kept the faces' chosen bonds, the layers and a small dipole, and kept it from crystallising. It was chosen from several such quenches for a clean gap and a weak field in the channel, in r²SCAN. r²SCAN made and undid 24 defects in it, to let it settle, and relaxed its atoms and its period. A real interface has many local structures, and this is only one model.", "method": "Plane-wave PAW DFT in our DFT code, with waves that fade out about a cutoff of 510 eV and end at 561, the one k-point (¼, ¼, ¼) and 0.01 eV of Gaussian smearing. A model of springs sketched routes for this step, with its possible partners and the sides from which they meet. A learned potential followed those, and proposed 3 routes. The meta-GGA r²SCAN took a single point at each one's top, and relaxed the ends of the lowest 2, with all atoms free in a fixed lattice. It ran a climbing-image nudged elastic band of five inner images on 1 of them. That path dipped under an end, so it was run again from the dip. The screened hybrid HSE06 then relaxed that route's ends and band again. The values in the double range-separated hybrid HISS are single points on HSE06's structures. The values in r²SCAN+rVV10 and the GGA RPBE are single points on r²SCAN's structures. The periodic images of each stage's fitted dipole are removed by this study's own model of layered dielectrics. Every functional's start, top and end were solved with a search for lower electronic states. This is one step at one site of one model, and another mechanism can be lower. The energies have no vibrations, tunnelling or temperature.", "known_errors": "Against 10 measured activation energies of H₂'s reaction with dangling bonds and of the H's loss, with zero-point terms, HSE06 was 0.35 eV off on average (16% of their size). That missed our marks, but beat predicting no change between like cases. The others' mean misses were: HISS 0.36 eV (17%), r²SCAN 0.39 eV (18%). At the Si and Ge of a channel, its barriers counted from H₂ in the gas were on average 0.33 eV too low (21%), and its energies to free an H atom 0.48 eV too high (18%). Some of the measured barriers count from H₂ dissolved in the oxide, which could move that first error by 0.1 eV (6%) either way. Those are all in Si, SiGe, SiC or SiO₂, and no other material's, passivant's or step's energy was checked. In 162 cases drawn at random, a wider search from another seed found a top over 0.1 eV lower in r²SCAN for 11, by up to 1.05 eV (65% of its barrier). In 124 cases, VASP's r²SCAN barrier on the same structures differed by 0.01 eV on average (0.9%). A site alone was relaxed once from the clean stack's structure, with no search for lower forms. ", "notes": ["The two paths differ in whether O173–Hf208 changes, so some of the functionals' spread may come from that."], "conventions": "The reaction energy is the end's less the start's. Each is this route's own local minimum, with the reactants or the products side by side, and their lowest form can lie well under it. Atoms keep their numbers in the clean stack, but for added ones and the site's own H, which follow those, and z runs across the layers. Each near atom is given in one periodic image, so a bond may cross the cell's edge. An IAO charge is an atom's charge in our DFT code's intrinsic atomic orbitals.", "bonds_in_HSE06": {"broken": ["Hf182–H291", "H290–H291"], "formed": ["Hf123–H291", "O173–Hf208", "Hf174–H290", "Hf174–H291", "Hf182–H290", "Hf268–H291"]}, "barrier_eV": {"HSE06": 0.3, "HISS": 0.35, "r²SCAN": 0.27, "r²SCAN+rVV10": 0.27, "RPBE": 0.31}, "reverse_barrier_eV": {"HSE06": 2.0, "HISS": 2.18, "r²SCAN": 1.93, "r²SCAN+rVV10": 1.92, "RPBE": 1.69}, "reaction_energy_eV": {"HSE06": -1.7, "HISS": -1.83, "r²SCAN": -1.66, "r²SCAN+rVV10": -1.65, "RPBE": -1.38}, "eV over the neutral site alone and H₂ in the gas": {"start": {"HSE06": -0.01, "HISS": -0.05, "r²SCAN": 0.11, "r²SCAN+rVV10": 0.0, "RPBE": 0.55}, "top": {"HSE06": 0.29, "HISS": 0.3, "r²SCAN": 0.39, "r²SCAN+rVV10": 0.27, "RPBE": 0.86}, "end": {"HSE06": -1.71, "HISS": -1.89, "r²SCAN": -1.54, "r²SCAN+rVV10": -1.65, "RPBE": -0.83}}, "agreement_of_the_functionals": {"spread_of_the_barrier": "0.08 eV, or 27% of HSE06's barrier", "all_give_the_reaction_energy_one_sign": true}, "paths": {"HSE06": {"distance_along_it_angstrom": [0.0, 0.81, 1.21, 1.71, 2.3, 3.22, 3.54], "uncorrected_energy_eV": [0.0, 0.09, 0.2, 0.3, -0.14, -1.62, -1.69], "lengths_angstrom": {"Hf123–H291": [4.06, 3.59, 3.36, 3.11, 2.79, 2.22, 2.14], "O173–Hf208": [2.86, 2.62, 2.58, 2.55, 2.52, 2.48, 2.44], "Hf174–H290": [3.9, 3.49, 3.22, 2.84, 2.48, 2.14, 2.04], "Hf174–H291": [3.2, 2.8, 2.6, 2.33, 2.03, 1.95, 1.95], "Hf182–H290": [2.37, 2.38, 2.35, 2.29, 2.13, 1.98, 2.01], "Hf182–H291": [2.37, 2.5, 2.65, 2.84, 3.13, 3.82, 3.93], "Hf268–H290": [4.27, 3.85, 3.63, 3.39, 3.32, 3.3, 3.27], "Hf268–H291": [3.62, 3.26, 3.04, 2.78, 2.47, 2.09, 2.06], "H290–H291": [0.76, 0.76, 0.77, 0.83, 1.18, 1.97, 2.05]}}, "r²SCAN": {"distance_along_it_angstrom": [0.0, 0.6, 1.06, 1.68, 2.36, 2.97, 3.58], "uncorrected_energy_eV": [0.0, 0.05, 0.16, 0.27, -0.23, -1.34, -1.65], "lengths_angstrom": {"Hf123–H291": [4.08, 3.73, 3.45, 3.14, 2.76, 2.35, 2.14], "Hf174–H290": [3.9, 3.62, 3.33, 2.88, 2.49, 2.34, 2.05], "Hf174–H291": [3.21, 2.92, 2.67, 2.35, 2.01, 1.94, 1.94], "Hf182–H290": [2.37, 2.39, 2.36, 2.29, 2.1, 1.97, 2.0], "Hf182–H291": [2.37, 2.44, 2.58, 2.81, 3.15, 3.65, 3.94], "Hf268–H290": [4.27, 3.98, 3.72, 3.42, 3.32, 3.37, 3.27], "Hf268–H291": [3.63, 3.38, 3.13, 2.8, 2.43, 2.14, 2.04], "H290–H291": [0.75, 0.76, 0.77, 0.83, 1.24, 1.87, 2.08]}}}, "hydrogen's_vibrations_in_r²SCAN": {"moving_atoms_with_all_others_held": ["H290", "H291"], "harmonic_modes_per_cm": {"start": [318, 362, 528, 678, 827, 4200], "top": ["361i", 548, 817, 850, 1055, 2864], "end": [851, 963, 1149, 1264, 1376, 1556], "H₂ in the gas": [4437]}, "zero_point_energy_to_add_eV": {"barrier": {"H": -0.048, "D": -0.034}, "top_over_H₂_in_the_gas": {"H": 0.11, "D": 0.07}, "reverse_barrier": {"H": -0.064, "D": -0.045}, "reaction_energy": {"H": 0.015, "D": 0.011}}}, "rates": {"about": "Estimates as (kT/h) exp(−barrier/kT), with any zero-point term above, and with no entropy or tunnelling. They are for atoms that already lie as at that end, so the supply of a reactant isn't in them. A barrier under 0.15 eV has none, nor has a path with no top between its ends, or an end that is held or that lies over a dip. The isotope ratio is from the harmonic partition functions of the modes above. An error of 0.1 eV is a factor of 18 at 125 °C, and of 6 at 400 °C.", "forward at 125 °C": {"log10_per_second": {"HSE06": 9.7, "HISS": 9.1, "r²SCAN": 10.1, "r²SCAN+rVV10": 10.1, "RPBE": 9.6}, "spread_in_decades": 1.0, "rate_over_that_with_D_for_every_moving_H": 2.2}, "forward at 400 °C": {"log10_per_second": {"HSE06": 11.3, "HISS": 10.9, "r²SCAN": 11.5, "r²SCAN+rVV10": 11.5, "RPBE": 11.2}, "spread_in_decades": 0.6, "rate_over_that_with_D_for_every_moving_H": 1.9}, "reverse at 125 °C": {"log10_per_second": {"HSE06": -11.6, "HISS": -13.9, "r²SCAN": -10.7, "r²SCAN+rVV10": -10.6, "RPBE": -7.7}, "spread_in_decades": 6.2, "rate_over_that_with_D_for_every_moving_H": 1.6}, "reverse at 400 °C": {"log10_per_second": {"HSE06": -1.3, "HISS": -2.7, "r²SCAN": -0.8, "r²SCAN+rVV10": -0.7, "RPBE": 1.0}, "spread_in_decades": 3.7, "rate_over_that_with_D_for_every_moving_H": 1.4}}, "electrons_in_HSE06": {"gap of Si, eV": 1.13, "start": {"iao_charges": {"H290": 0.04, "H291": 0.04, "Hf174": 1.23, "Hf268": 1.29, "Hf123": 1.38}, "localised orbitals over the valence edge of Si": [{"eV": -0.13, "spin": "both", "filling": 1.0, "largest_shares": {"Hf174": 0.29, "Hf268": 0.21, "Hf123": 0.15, "O261": 0.05}}]}, "top": {"iao_charges": {"H290": -0.11, "H291": 0.04, "Hf174": 1.26, "Hf268": 1.32, "Hf123": 1.4}, "localised orbitals over the valence edge of Si": [{"eV": -0.22, "spin": "both", "filling": 1.0, "largest_shares": {"Hf174": 0.2, "H291": 0.17, "Hf268": 0.14, "Hf123": 0.12}}, {"eV": 2.34, "spin": "both", "filling": 0.0, "largest_shares": {"Hf174": 0.1, "Hf182": 0.09, "H290": 0.08, "Hf268": 0.06}}]}, "end": {"iao_charges": {"H290": -0.29, "H291": -0.24, "Hf174": 1.38, "Hf268": 1.45, "Hf123": 1.52}, "localised orbitals over the valence edge of Si": [{"eV": -2.76, "spin": "both", "filling": 1.0, "largest_shares": {"H290": 0.32, "O125": 0.17, "O195": 0.1, "H291": 0.05}}]}}, "ends_in_HSE06": {"start": [{"atom": "H290", "bonds_angstrom": {"H291": 0.756}}, {"atom": "H291", "bonds_angstrom": {"H290": 0.756, "Hf182": 2.367}, "bond_angles_degrees": [81.4]}, {"atom": "Hf174", "bonds_angstrom": {"O125": 2.004, "O193": 2.03, "O172": 2.054, "O244": 2.218, "O263": 2.35}}, {"atom": "Hf268", "bonds_angstrom": {"O244": 2.068, "O197": 2.069, "O281": 2.121, "O261": 2.121, "O212": 2.132, "O149": 2.324}}, {"atom": "Hf123", "bonds_angstrom": {"O265": 2.037, "O261": 2.048, "O142": 2.131, "O193": 2.19, "O218": 2.259, "O247": 2.294}}], "end": [{"atom": "H290", "bonds_angstrom": {"Hf182": 2.006, "Hf174": 2.04}, "bond_angles_degrees": [101.8]}, {"atom": "H291", "bonds_angstrom": {"Hf174": 1.949, "Hf268": 2.059, "Hf123": 2.14}, "bond_angles_degrees": [110.4, 110.4, 114.0]}, {"atom": "Hf174", "bonds_angstrom": {"H291": 1.949, "O125": 1.971, "H290": 2.04, "O172": 2.066, "O193": 2.137, "O263": 2.209, "O244": 2.239}}, {"atom": "Hf268", "bonds_angstrom": {"O197": 2.046, "O244": 2.055, "H291": 2.059, "O212": 2.075, "O261": 2.097, "O281": 2.132, "O149": 2.187}}, {"atom": "Hf123", "bonds_angstrom": {"O265": 2.031, "O261": 2.056, "O142": 2.103, "H291": 2.14, "O193": 2.147, "O218": 2.213, "O247": 2.245}}]}, "near_atoms_in_HSE06_angstrom": {"start": {"H291": [-0.02, 0.28, -1.07], "H290": [0.0, 0.38, -1.81], "O197": [2.18, 0.54, -0.03], "Hf174": [-1.17, 0.73, 1.89], "O125": [-2.13, 0.21, 0.21], "O265": [0.33, -2.58, 0.03], "Hf268": [1.92, 0.2, 1.99], "O244": [0.72, 1.89, 2.06], "Hf182": [-1.85, 1.77, -1.28], "O195": [-0.04, 2.93, -0.77], "Hf123": [-0.14, -2.37, 2.0], "O252": [-0.59, -1.55, -2.76], "Hf253": [1.99, 2.41, -0.73], "O263": [-1.9, 2.64, 0.73], "O193": [-1.65, -1.01, 2.81], "O286": [-2.94, 0.18, -2.13], "O261": [1.54, -1.66, 2.93], "O121": [2.73, 1.17, -2.41], "O163": [1.9, -1.06, -3.06], "Hf208": [-3.91, -0.73, -0.48], "O164": [-1.44, 2.15, -3.18], "O172": [-1.4, 2.01, 3.48], "O212": [3.78, -0.84, 2.07], "O142": [-1.76, -3.69, 1.58], "O262": [0.68, 1.12, -4.17], "Hf245": [2.01, -3.96, 0.02], "O149": [3.69, 1.7, 2.09], "O218": [1.46, -3.97, 1.96], "O281": [2.19, 0.44, 4.08], "O279": [-4.1, 2.14, 2.7], "O247": [-0.37, -3.78, 3.8], "Hf287": [3.26, -1.43, 4.15], "O173": [-4.32, -1.8, -3.1], "Hf150": [1.48, -4.35, 3.99]}, "top, those over 0.1 Å from the start": {"H291": [0.0, 0.0, 0.0], "H290": [-0.1, 0.36, -0.74], "O125": [-2.38, 0.24, 0.29], "Hf208": [-3.94, -0.8, -0.58], "O173": [-4.26, -1.78, -2.91]}, "end, those over 0.1 Å from the start": {"H291": [0.21, -0.46, 1.29], "H290": [-0.37, 0.86, -0.18], "Hf174": [-1.22, 0.82, 1.67], "O125": [-2.59, 0.31, 0.36], "Hf268": [2.01, 0.26, 1.98], "O195": [-0.06, 3.15, -0.87], "O286": [-2.78, 0.12, -2.11], "O261": [1.49, -1.55, 2.91], "O121": [2.63, 1.15, -2.4], "O163": [1.95, -1.09, -3.15], "Hf208": [-3.96, -0.83, -0.64], "O172": [-1.43, 2.01, 3.34], "O262": [0.7, 1.11, -4.28], "O173": [-4.25, -1.77, -2.87]}}, "run_times": ["r²SCAN relaxation in our DFT code (289 atoms): 156 s on 16 vCPUs (AMD EPYC).", "r²SCAN single point with a search for lower states in our DFT code (289 atoms): 184 s on 32 vCPUs (AMD EPYC).", "sketches of the reaction's routes from a model of springs: 6 s on 2 vCPUs (AMD EPYC).", "searches for saddles and their ends with a learned potential, and not DFT (290 atoms): 58 s on one shared H100.", "r²SCAN single point in our DFT code, 3 runs (290 atoms): 112 to 144 s each on 16 vCPUs (AMD EPYC, Intel Xeon).", "r²SCAN relaxation of a reaction's end in our DFT code, 4 runs (290 atoms): 428 to 1,018 s each on 16 vCPUs (AMD EPYC, Intel Xeon).", "r²SCAN elastic band in our DFT code (290 atoms): 3,927 s on 32 vCPUs (Intel Xeon).", "r²SCAN relaxation of a reaction's end in our DFT code, 3 runs (288 to 290 atoms): 15 to 22 s each on one H100.", "r²SCAN elastic band in our DFT code (290 atoms): 62 s on one H100.", "r²SCAN single point with a search for lower states in our DFT code, 4 runs (288 to 290 atoms): 20 to 32 s each on one H100.", "HSE06 relaxation in our DFT code (289 atoms): 481 s on 32 vCPUs (AMD EPYC).", "HSE06 single point with a search for lower states in our DFT code, 5 runs (288 to 290 atoms): 74 to 82 s each on one H100.", "HSE06 relaxation of a reaction's end in our DFT code, 3 runs (288 to 290 atoms): 23 to 32 s each on one H100.", "HSE06 elastic band in our DFT code (290 atoms): 212 s on one H100.", "HISS single point with a search for lower states in our DFT code, 4 runs (288 to 290 atoms): 93 to 121 s each on one H100.", "HISS single point with a search for lower states in our DFT code (289 atoms): 100 s on one H200.", "RPBE single point with a search for lower states in our DFT code, 4 runs (288 to 290 atoms): 13 to 14 s each on one H100.", "RPBE single point with a search for lower states in our DFT code (289 atoms): 114 s on 32 vCPUs (AMD EPYC).", "r²SCAN+rVV10 single point with a search for lower states in our DFT code, 4 runs (288 to 290 atoms): 15 to 30 s each on one H100.", "r²SCAN+rVV10 single point with a search for lower states in our DFT code (289 atoms): 104 s on 32 vCPUs (AMD EPYC).", "r²SCAN displacements of hydrogen in our DFT code, 3 runs (290 atoms): 729 to 992 s each on 16 vCPUs (AMD EPYC, Intel Xeon)."]}